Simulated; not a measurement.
{"material": "amorphous Si₇₂Mg₂₈ oxynitride with 41% N", "family": "silicate glasses and oxynitrides", "design": {"base": "Si", "second": "Mg", "second_percent": 28, "third": null, "third_percent": 0, "fourth": null, "fourth_percent": 0, "nitrogen": 41}, "nominal_atomic_percent": {"Mg": 11.54, "N": 24.11, "O": 34.69, "Si": 29.66}, "method": "One cell of this glass, which learned potentials quenched from the melt and DFT then relaxed. One cell's values scatter about the glass's. Springs kept the hot anions from pairing. So fast a quench leaves more disorder than a real glass has, and the composition may really crystallise or unmix. VASP then calculated the cells in r²SCAN+rVV10 at one k-point, without spin. A cell counts as relaxed if no force is over 0.15 eV/Å. A learned potential proposes how the ions follow a strain or a field, and directions in which it slides are pinned. That can leave one cell's modulus a fifth too high. The moduli are Voigt's averages, an upper bound. Neighbours are counted within 1.32 times the cation's usual distance to its three nearest anions, and their means are over the cations. The mean bond length averages each kind of bond's median. The formation energy is from the elements' crystals and molecules, whose runs had their own cutoff and k-meshes, with no correction. The electrons' responses are plain r²SCAN's. The spectrum is of independent electrons on a finer mesh, with the empty bands raised by HSE06's shift. Tauc's line is fitted where α is 30,000 to 200,000 per cm, and no gap is given where it ends well below the cells' lowest transitions. The index is at 633 nm, from ε∞ in a finite field, with that spectrum's dispersion.", "check_against_measurements": {"summary": "Against measurements on dense films and bulk glasses of oxides and oxynitrides, this method's mean error, and its root-mean-square error in a change, were: density 1% low and 5% (45 cases); Young's modulus 18% low and 21% (29 cases); index 1% high and 3% (34 cases); dielectric constant κ 3% low and 37% (76 cases); Tauc gap 13% low and 23% (31 cases, and 1 with no value). Over amorphous materials of all sorts, they were 1% high and 2% for 50 bond lengths, and 1% high and 13% for 53 coordination numbers. No formation energy or thermal conductivity was compared.", "properties": {"density": {"bar": "met", "least_change_taken_as_resolved": "12%"}, "Young's modulus": {"bar": "missed, with an error in a change of 21% (23% among films), against a bar of 11% and 64% for predicting no change", "least_change_taken_as_resolved": "26%"}, "refractive index": {"bar": "missed, with an error in a change of 4.1% among films, against a bar of 3.5% and 19% for predicting no change", "least_change_taken_as_resolved": "7%"}, "dielectric constant κ": {"bar": "missed, with an error in a change of 37% (45% among films), against a bar of 15% and 90% for predicting no change", "least_change_taken_as_resolved": "45%"}, "Tauc gap": {"bar": "missed, with an error in a change of 23%, against a bar of 9% and 39% for predicting no change", "least_change_taken_as_resolved": "26%"}, "mean bond length": {"bar": "missed, with an error in a change of 2.7% among films, against a bar of 2% and 22% for predicting no change", "least_change_taken_as_resolved": "4%"}, "mean coordination number": {"bar": "missed, with an error in a change of 13% (15% among films), against a bar of 10% and 69% for predicting no change", "least_change_taken_as_resolved": "17%"}}}, "atoms_in_the_cell": {"Mg": 12, "N": 24, "O": 34, "Si": 29}, "density_g_per_cm3": 2.93, "youngs_modulus_gpa": 160.184, "mean_coordination": 4.293, "mean_bond_length_angstrom": 1.812, "formation_energy_ev_per_atom": -2.16, "bulk_modulus_gpa": 115.636, "shear_modulus_gpa": 63.108, "failures": [], "structure_from_the_learned_potential": {"cubic_cell_side_angstrom": 10.412, "positions_angstrom": {"Mg": [[1.59, 10.165, 4.095], [5.564, 10.335, 5.198], [2.595, 4.771, 3.756], [1.891, 7.44, 4.847], [4.503, 4.335, 1.191], [9.786, 5.56, 5.022], [1.048, 7.351, 8.019], [9.931, 2.078, 8.562], [7.323, 0.613, 3.333], [8.082, 2.601, 6.25], [2.036, 1.907, 0.915], [7.315, 4.678, 9.509]], "N": [[6.772, 1.14, 10.25], [1.213, 0.689, 5.919], [2.937, 4.085, 10.269], [1.621, 8.57, 6.619], [7.708, 6.574, 10.257], [6.687, 1.693, 4.999], [3.221, 9.701, 8.879], [3.042, 5.663, 5.582], [5.838, 6.27, 5.044], [8.697, 4.742, 1.709], [8.314, 2.068, 2.241], [1.663, 1.835, 9.141], [6.343, 3.992, 3.241], [0.414, 2.885, 1.555], [0.336, 9.907, 8.549], [1.352, 8.35, 2.325], [4.367, 1.945, 8.868], [6.898, 7.28, 7.545], [0.228, 4.872, 9.737], [2.747, 0.459, 2.528], [9.493, 7.165, 2.286], [0.548, 5.49, 6.914], [8.112, 9.261, 9.09], [2.278, 6.952, 9.552]], "O": [[10.212, 2.073, 4.159], [3.633, 8.689, 0.926], [1.602, 3.507, 5.233], [4.465, 1.958, 1.188], [8.455, 4.567, 7.906], [8.434, 9.409, 3.353], [9.308, 9.564, 6.286], [6.994, 8.905, 5.319], [5.85, 10.216, 8.094], [6.806, 6.537, 2.451], [1.539, 5.665, 1.462], [0.011, 8.68, 4.279], [2.703, 3.796, 7.564], [8.054, 1.392, 7.906], [4.364, 8.07, 6.888], [9.508, 7.008, 8.36], [3.245, 8.98, 4.689], [4.931, 7.593, 9.427], [5.887, 3.7, 10.374], [10.006, 2.69, 6.714], [9.383, 0.917, 10.296], [8.713, 3.179, 10.135], [5.085, 3.802, 5.702], [4.236, 2.39, 3.719], [8.669, 4.085, 4.446], [3.965, 0.186, 6.538], [4.272, 5.451, 2.816], [5.465, 0.136, 3.085], [4.9, 5.612, 7.587], [0.042, 0.221, 2.546], [8.553, 7.138, 5.264], [9.673, 9.012, 0.78], [0.983, 6.014, 3.836], [1.587, 10.28, 0.408]], "Si": [[9.955, 8.94, 2.462], [0.597, 2.195, 5.569], [1.858, 5.443, 10.25], [9.892, 4.011, 0.673], [1.768, 0.158, 9.23], [8.175, 6.406, 1.484], [4.658, 5.348, 5.985], [8.837, 8.806, 4.89], [2.388, 9.467, 1.619], [3.448, 8.15, 9.813], [10.061, 1.793, 2.589], [4.269, 1.106, 2.668], [9.837, 5.325, 8.198], [5.403, 2.16, 10.225], [8.033, 3.784, 2.989], [7.993, 7.544, 8.899], [4.344, 0.374, 8.148], [8.17, 1.825, 0.511], [9.56, 9.756, 9.817], [0.722, 6.755, 2.37], [3.208, 9.088, 6.298], [5.814, 5.661, 3.388], [2.902, 2.987, 8.939], [1.947, 4.657, 6.433], [7.25, 0.28, 8.734], [5.656, 2.894, 4.467], [6.984, 7.323, 5.811], [5.245, 7.167, 7.918], [0.458, 9.845, 6.754]]}}, "structure_relaxed_by_dft": {"cubic_cell_side_angstrom": 10.403, "positions_angstrom": {"Mg": [[1.577, 10.153, 4.093], [5.584, 10.353, 5.219], [2.578, 4.748, 3.734], [1.875, 7.416, 4.856], [4.509, 4.35, 1.179], [9.776, 5.548, 5.029], [1.041, 7.354, 8.025], [9.92, 2.078, 8.566], [7.321, 0.609, 3.339], [8.086, 2.642, 6.257], [2.03, 1.895, 0.926], [7.308, 4.671, 9.483]], "N": [[6.765, 1.132, 10.238], [1.22, 0.686, 5.918], [2.943, 4.089, 10.261], [1.627, 8.56, 6.616], [7.707, 6.558, 10.239], [6.702, 1.705, 4.998], [3.226, 9.694, 8.882], [3.037, 5.652, 5.565], [5.829, 6.269, 5.036], [8.689, 4.74, 1.716], [8.304, 2.073, 2.241], [1.664, 1.836, 9.154], [6.331, 3.995, 3.236], [0.417, 2.886, 1.567], [0.337, 9.9, 8.541], [1.34, 8.337, 2.313], [4.366, 1.945, 8.853], [6.892, 7.269, 7.533], [0.227, 4.866, 9.725], [2.743, 0.462, 2.525], [9.475, 7.158, 2.282], [0.556, 5.498, 6.904], [8.105, 9.257, 9.08], [2.275, 6.953, 9.552]], "O": [[10.193, 2.056, 4.167], [3.639, 8.675, 0.938], [1.598, 3.502, 5.215], [4.468, 1.953, 1.193], [8.443, 4.559, 7.878], [8.432, 9.398, 3.344], [9.305, 9.55, 6.282], [6.998, 8.903, 5.31], [5.851, 10.219, 8.062], [6.787, 6.534, 2.434], [1.523, 5.646, 1.461], [0.018, 8.665, 4.278], [2.686, 3.785, 7.555], [8.057, 1.402, 7.898], [4.368, 8.067, 6.876], [9.496, 7.002, 8.34], [3.221, 8.949, 4.661], [4.935, 7.593, 9.424], [5.892, 3.696, 10.365], [10.016, 2.699, 6.723], [9.376, 0.918, 10.288], [8.707, 3.183, 10.124], [5.086, 3.804, 5.703], [4.23, 2.393, 3.722], [8.658, 4.082, 4.458], [3.955, 0.181, 6.521], [4.255, 5.45, 2.81], [5.463, 0.139, 3.1], [4.881, 5.609, 7.587], [0.045, 0.219, 2.542], [8.548, 7.124, 5.255], [9.656, 9.001, 0.779], [0.966, 5.992, 3.834], [1.583, 10.253, 0.411]], "Si": [[9.94, 8.931, 2.456], [0.601, 2.19, 5.569], [1.859, 5.438, 10.237], [9.888, 4.017, 0.68], [1.768, 0.159, 9.229], [8.161, 6.399, 1.478], [4.649, 5.346, 5.979], [8.835, 8.795, 4.885], [2.39, 9.453, 1.625], [3.449, 8.148, 9.81], [10.046, 1.791, 2.593], [4.266, 1.106, 2.673], [9.831, 5.317, 8.181], [5.399, 2.154, 10.214], [8.022, 3.785, 2.995], [7.985, 7.54, 8.888], [4.338, 0.373, 8.132], [8.16, 1.827, 0.511], [9.553, 9.747, 9.807], [0.71, 6.741, 2.369], [3.208, 9.07, 6.271], [5.8, 5.664, 3.38], [2.902, 2.987, 8.935], [1.947, 4.651, 6.419], [7.247, 0.285, 8.72], [5.659, 2.895, 4.468], [6.977, 7.318, 5.801], [5.242, 7.163, 7.914], [0.464, 9.832, 6.749]]}}, "run_times": ["melt and quench on the learned potential PET-MAD-S 1.6 (with VASP's single points, to correct its pressure), 6 runs (99 to 100 atoms): 3,781 to 4,730 s each on 4 vCPUs (AMD EPYC, Intel Xeon).", "r²SCAN+rVV10 relaxation in VASP, 6 runs (99 to 100 atoms): 192 to 277 s each on 16 vCPUs (AMD EPYC, Intel Xeon).", "r²SCAN response to a field in VASP, 4 runs (99 to 100 atoms): 382 to 1,241 s each on 16 vCPUs (AMD EPYC, Intel Xeon).", "r²SCAN+rVV10 force constants in VASP, 4 runs (99 to 100 atoms): 522 to 583 s each on 16 vCPUs (AMD EPYC).", "r²SCAN+rVV10 elastic constants in VASP, 6 runs (99 to 100 atoms): 521 to 1,334 s each on 16 vCPUs (AMD EPYC).", "HSE06 levels in VASP, 4 runs (99 to 100 atoms): 76 to 170 s each on 16 vCPUs (AMD EPYC, Intel Xeon).", "r²SCAN optical spectrum in VASP, 4 runs (99 to 100 atoms): 267 to 657 s each on 16 vCPUs (AMD EPYC, Intel Xeon)."]}